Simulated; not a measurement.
{"formula": "La3Rh7Au2", "space_group": "R-3m", "property": "electric field gradients and quadrupole couplings", "method": {"name": "r²SCAN", "program": "dft", "known_error": "These runs use's own PAW data, which differ from the ground state's."}, "notes": ["The gradients are for atoms at rest. Vzz is the tensor's principal value of largest size. A coupling is the size of eQVzz/h, for the isotope's tabulated quadrupole moment Q (Stone, IAEA, INDC(NDS)-0833, 2021). A site's number counts its element's sites in the structure's order.", "Spin–orbit coupling is left out, which can move the gradients at and beside Au. In our tests it moved some heavy elements' by next to nothing, and Bi's in Bi₂Se₃ by over half."], "caution": "Some of these results are doubtful; see the notes after them.", "structure": {"cell": {"a": 5.406, "c": 26.581}, "sites": [["La", "3a", 0, 0, 0], ["La", "6c", 0, 0, 0.1389], ["Rh", "3b", 0, 0, 0.5], ["Rh", "18h", 0.1652, 0.8348, 0.2478], ["Au", "6c", 0, 0, 0.3336]], "relaxed_in": "r²SCAN", "starting_structure": "a calculated one from the Alexandria database"}, "values": {"sites": {"La1": {"Vzz_1e21_V_per_m2": 15.2, "asymmetry": 0.0, "isotope": "139La", "quadrupole_coupling_size_MHz": 75.9, "highest_NQR_line_MHz": 16.3}, "La2": {"Vzz_1e21_V_per_m2": 0.1, "asymmetry": 0.0, "isotope": "139La", "quadrupole_coupling_size_MHz": 0.516, "highest_NQR_line_MHz": 0.111}, "Rh1": {"Vzz_1e21_V_per_m2": -4.72, "asymmetry": 0.0}, "Rh2": {"Vzz_1e21_V_per_m2": -6.34, "asymmetry": 0.86}, "Au": {"Vzz_1e21_V_per_m2": -30.2, "asymmetry": 0.0, "Vzz_axis": "along c", "isotope": "197Au", "quadrupole_coupling_size_MHz": 399, "highest_NQR_line_MHz": 199}}}, "ground_state": {"method": "r²SCAN", "program": "dft", "energy_above_hull_meV_per_atom": 0, "magnetic_order": "none"}, "notes_on_the_results": {"notes": ["By Löwdin's projections in the DFT code, Au's d orbitals hold 9.58 electrons, and dxy + dx²−y² − (dxz + dyz)/2 − dz² is +0.05, with z along the axis of Vzz. These counts move charge from anions to cations, so they compare only between sites with like neighbours, and to about 0.03 electron. A positive imbalance makes Vzz more positive, but uneven p orbitals, which aren't counted, often outweigh it.", "The gradient at Au is less sure than the known error says. Those of linear gold(I) were 11 to 38% too small, and those of square-planar gold(III) up to 1.9 mm/s off, most of all where the measured one is near zero.", "At La1, La2, Rh1 and Rh2, a coarser mesh of k-points may change the gradient by up to a quarter, or by 0.04 × 10²¹ V/m² where it is small.", "Where the asymmetry is near 1, Vzz's sign and axis say little."]}, "run_times": {"this_property": ["r²SCAN single point with electric field gradients (12 atoms, 864 k-points): 68 s on 4 vCPUs (Intel Xeon).", "r²SCAN single point with electric field gradients on a coarser k-mesh as a check (12 atoms, 500 k-points): 54 s on 4 vCPUs (Intel Xeon).", "r²SCAN single point (12 atoms, 500 k-points): 42 s on 4 vCPUs (AMD EPYC).", "Together these used 11 vCPU-minutes."]}}